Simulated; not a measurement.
{"formula": "LiGa(SO4)2", "space_group": "C2/m", "property": "Bader charges", "method": {"name": "r²SCAN, with Bader's analysis of the density", "program": "our DFT code", "known_error": "In our tests on over 100 crystals, our DFT code's and VASP's mean charges of an element differed by 0.01 e in the median, and by about 0.3 e at most, in perchlorates, where our DFT code's match a calculation with all the electrons."}, "notes": ["A Bader charge is not an oxidation state: in a salt it's usually smaller, and in an alloy it also counts how the atoms share the space.", "Our own script averages the atoms' charges, and gives any maximum of the density on a bond between two like atoms of a non-metal or metalloid to those atoms.", "The remaining notes are on the crystal's structure and ground state.", "The gap in r²SCAN is typically 20 to 30% too narrow, by our tests."], "values": {"mean_charges_e": {"Li": 0.93, "Ga": 2.14, "S": 4.11, "O": -1.41}, "mean_basin_volumes_Å3": {"Li": 3.4, "Ga": 6.8, "S": 3.5, "O": 14.3}}, "structure": {"cell": {"a": 7.796, "b": 5.134, "c": 6.562, "beta": 92.72}, "sites": [["Li", "2a", 0, 0, 0], ["Ga", "2c", 0, 0, 0.5], ["S", "4i", 0.3451, 0, 0.2677], ["O", "4i", 0.2448, 0, 0.0789], ["O", "4i", 0.2411, 0, 0.451], ["O", "8j", 0.0409, 0.2643, 0.7198]], "relaxed_in": "r²SCAN", "starting_structure": "a calculated one, made by putting other elements into a structure from the Materials Project or the Crystallography Open Database and relaxing it with the learned potential PET-OMat"}, "ground_state": {"method": "r²SCAN", "program": "our DFT code", "energy_above_hull_meV_per_atom": 7, "magnetic_order": "none"}, "run_times": {"this_property": ["Our DFT code, r²SCAN single point with Bader charges (12 atoms, 288 k-points): 24 s on 4 vCPUs (Intel Xeon)."]}}